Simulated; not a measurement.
{"material": "amorphous SiO₂/largely crystalline HfO₂ with an oxide layer of 50% Hg and 50% Lu", "family": "dipole layers between amorphous silica and largely crystalline hafnia", "design": {"dopant": "Lu", "codopant": "Hg", "share": 50}, "added_cations_1e14_per_cm2": {"Hg": 3.63, "Lu": 3.63}, "method": "Learned potentials made this structure. NEP89 quenched the two films, and PET-MAD relaxed them, and then, with every mass set to 25 u, melted the middle of the stack at 5000 K, held it at 3200 K for 4.5 ps, cooled it to 1400 K in 9 ps and then to 100 K, and relaxed it. r²SCAN at 500 eV (PAW, Γ point, dipole correction) then relaxed it for up to 12 steps, towards 0.12 eV/Å. Atoms tagged 0 stayed where the potentials put them, and those tagged 2 moved as one body. The undoped stacks' and crystalline oxides' values were calculated beforehand in the DFT code, with the same PAW files. A threshold shift is the vacuum step of a blank, which is the same stack with a layer of HfO₂, less this stack's.", "check_against_measurements": "This method missed its check: for six elements, differences between mean shifts were 0.32 V off, where 0.25 was allowed and predicting no change gives 0.44. That supports a large change's direction, and not its size. The other quantities are unchecked. No measured shift was compared for Hg. No measured shift was compared for Lu.", "limits": "There is no silicon channel, gate metal or fixed charge, and the layer was put at the interface by hand. The potentials have no explicit long-range electrostatics. PET-MAD's energies favour large dipoles more than r²SCAN's do, so it probably exaggerates differences between layers. The slab's free faces can set its gap. The melt's height is fixed by an assumed volume for each oxide, which the added thickness mostly repeats.", "note": "This is one small glass. Its step scatters from glass to glass by 0.6 to 1.2 V, depending on the layer, so only the mean of many is a prediction. A state's shares are as the DFT code divides it among the atoms, and another division would give other shares.", "zero_of_the_shifts": "The blank only adds HfO₂ to HfO₂, which should shift nothing, yet its vacuum step lies 0.26 ± 0.05 V from that of the stack with no layer, for an unknown cause. So the zero of these shifts is unsure by about that much, and those from the blank were mostly more negative than the measured ones.", "r2SCAN": {"vacuum_step_hafnia_less_silica_eV": -0.465, "slab_gap_eV": 2.338, "highest_filled_state_shares": {"O": 0.91, "Si": 0.02, "Hf": 0.01, "Hg": 0.06, "Lu": 0.0}, "lowest_empty_state_shares": {"O": 0.5, "Si": 0.02, "Hf": 0.01, "Hg": 0.45, "Lu": 0.01}, "threshold_shift_V": -1.36, "largest_force_left_eV_per_angstrom": 3.89, "dopants": {"Hg": {"effective_coordination_number": 2.87, "oxygen_bond_angstrom": 2.26, "share_of_its_oxygens_on_Si": 0.57, "share_of_its_oxygens_on_Hf": 0.36}, "Lu": {"effective_coordination_number": 4.99, "oxygen_bond_angstrom": 2.196, "share_of_its_oxygens_on_Si": 0.47, "share_of_its_oxygens_on_Hf": 0.68}}, "Si_O_Si_bridges": 41, "oxygens_on_one_Si": 15, "O_O_bonds": 1}, "structure_from_the_learned_potentials": {"cell_angstrom": [10.5, 10.5, 29.0], "elements": "O Si O O O O O O Si Si O O O Si O O O Si O O Si O O O Si Si O Si Si Si Si O O O O O O Si Si O Si O Si O O O O O Si Si O O O Si O O O Si O O Si O Si O O Si Si O O O O O Hf O O O Hf O O O O O O O O O Hf O Hf O O O O O O O Hf O O O O O Hf O Hf O O O Hf O Hf Hf Hf O O O Hf O Hf Hf O O O Hf Hf O Hf O Hf O O Hf O O O Hf O Hf Hf Hf O Hf O O O Hg Lu Hg O O O O Hg O O O O Hg O Lu Lu Lu", "tags": "110000110001111101010001101100011000100010010101110001001001010101101000212111222211222212122122111221111212222212121111211221222122111112122111111111111111111111", "positions_angstrom": [[1.999, 3.406, 12.105], [0.692, 1.28, 9.365], [7.84, 9.416, 5.736], [8.157, 5.403, 7.525], [1.144, 0.239, 5.983], [3.814, 4.537, 5.723], [6.497, 8.907, 10.443], [6.622, 0.934, 9.814], [5.002, 1.686, 6.258], [2.759, 5.348, 6.686], [5.724, 2.92, 5.512], [5.285, 9.308, 12.838], [4.241, 10.159, 9.722], [5.149, 10.488, 13.975], [7.468, 4.907, 11.49], [0.176, 6.364, 15.914], [7.448, 3.324, 9.034], [9.027, 5.37, 11.286], [1.737, 1.59, 8.105], [4.761, 1.331, 13.151], [8.158, 5.497, 5.898], [0.932, 2.723, 5.785], [3.029, 6.828, 6.104], [9.371, 5.092, 9.745], [0.086, 7.958, 11.747], [9.995, 9.21, 8.788], [9.965, 8.649, 10.254], [0.488, 3.049, 11.724], [6.322, 9.556, 6.302], [4.019, 7.942, 6.72], [8.679, 4.283, 8.576], [5.356, 5.811, 10.06], [9.222, 6.892, 11.65], [1.177, 5.092, 6.585], [6.14, 9.698, 7.92], [0.122, 8.522, 5.74], [2.143, 0.411, 13.311], [4.744, 5.787, 8.582], [5.435, 4.437, 5.967], [9.903, 0.354, 8.838], [5.984, 5.642, 11.583], [5.652, 0.36, 5.642], [0.051, 3.935, 6.363], [5.034, 4.745, 12.496], [9.838, 3.474, 7.757], [5.045, 2.964, 10.207], [8.956, 8.503, 7.776], [0.078, 9.506, 12.497], [0.956, 0.332, 12.246], [6.094, 2.414, 9.167], [4.578, 7.365, 8.157], [5.369, 8.294, 5.888], [9.338, 4.465, 5.409], [6.582, 8.704, 12.067], [8.583, 6.984, 5.498], [2.973, 9.179, 6.629], [0.266, 2.669, 10.121], [1.333, 9.26, 6.586], [5.412, 1.902, 7.804], [1.847, 8.896, 16.166], [9.041, 8.372, 6.154], [7.818, 9.522, 12.658], [1.845, 1.586, 6.485], [8.117, 6.793, 17.08], [5.596, 4.886, 7.529], [2.839, 5.649, 18.719], [5.8, 9.966, 9.468], [3.397, 1.702, 6.076], [1.586, 7.534, 11.148], [3.217, 5.222, 8.269], [0.969, 8.95, 8.143], [6.674, 5.241, 5.268], [6.419, 7.688, 23.305], [8.52, 1.697, 16.11], [10.376, 5.949, 23.679], [9.992, 8.381, 18.196], [10.432, 8.23, 16.324], [2.754, 5.892, 14.762], [2.318, 9.445, 23.726], [5.122, 9.437, 23.675], [2.636, 4.19, 21.902], [10.417, 4.201, 21.716], [4.562, 8.378, 17.753], [2.894, 2.191, 19.965], [2.318, 5.94, 23.72], [7.892, 0.691, 21.914], [6.418, 0.688, 23.302], [7.564, 9.442, 23.732], [1.04, 1.298, 19.968], [10.423, 0.692, 21.719], [4.036, 9.795, 14.976], [10.368, 2.452, 23.67], [2.642, 0.69, 21.911], [1.507, 5.009, 19.351], [5.173, 7.682, 21.717], [7.895, 7.695, 21.921], [6.505, 2.079, 16.281], [3.793, 9.245, 20.06], [1.038, 2.145, 18.086], [5.165, 4.187, 21.709], [2.312, 2.444, 23.721], [0.309, 3.71, 14.901], [2.273, 0.404, 15.384], [5.132, 1.741, 17.624], [0.871, 5.562, 14.305], [10.425, 7.706, 21.726], [9.773, 2.424, 20.097], [7.889, 4.196, 21.909], [3.756, 5.939, 22.192], [7.559, 2.442, 23.72], [9.007, 5.945, 22.205], [1.168, 4.194, 23.299], [2.596, 9.069, 18.456], [5.171, 0.684, 21.714], [8.001, 2.203, 13.471], [5.121, 5.933, 23.671], [5.321, 7.918, 19.566], [9.691, 4.049, 17.578], [8.406, 7.446, 18.938], [10.203, 4.297, 19.422], [5.117, 2.44, 23.668], [2.456, 6.967, 17.802], [0.283, 0.592, 15.506], [1.174, 7.695, 23.309], [1.169, 0.694, 23.304], [3.48, 4.409, 17.755], [3.758, 9.441, 22.198], [7.564, 5.938, 23.73], [9.002, 2.445, 22.196], [7.006, 3.681, 17.378], [10.374, 9.453, 23.69], [3.752, 2.441, 22.191], [6.456, 0.323, 14.92], [1.167, 9.95, 19.506], [6.482, 6.297, 19.054], [10.317, 2.566, 16.422], [0.408, 7.148, 13.259], [6.414, 4.189, 23.297], [3.279, 2.228, 17.984], [9.011, 9.445, 22.21], [2.643, 7.693, 21.914], [6.616, 5.536, 17.263], [2.871, 0.278, 17.482], [9.118, 5.895, 20.021], [6.344, 7.088, 12.239], [7.289, 1.5, 11.764], [3.887, 4.306, 15.577], [8.244, 6.789, 14.517], [10.482, 1.654, 12.459], [5.128, 6.043, 16.067], [5.631, 3.306, 15.032], [7.114, 8.801, 19.539], [7.718, 4.27, 14.106], [2.799, 2.345, 15.868], [1.426, 0.478, 10.632], [10.035, 4.348, 12.122], [3.849, 6.198, 19.888], [2.916, 8.789, 10.39], [8.911, 8.759, 15.184], [3.718, 7.675, 15.892], [8.69, 0.225, 14.36], [4.057, 2.937, 12.04]]}, "structure_after_r2SCAN": {"cell_angstrom": [10.5, 10.5, 29.0], "elements": "O Si O O O O O O Si Si O O O Si O O O Si O O Si O O O Si Si O Si Si Si Si O O O O O O Si Si O Si O Si O O O O O Si Si O O O Si O O O Si O O Si O Si O O Si Si O O O O O Hf O O O Hf O O O O O O O O O Hf O Hf O O O O O O O Hf O O O O O Hf O Hf O O O Hf O Hf Hf Hf O O O Hf O Hf Hf O O O Hf Hf O Hf O Hf O O Hf O O O Hf O Hf Hf Hf O Hf O O O Hg Lu Hg O O O O Hg O O O O Hg O Lu Lu Lu", "tags": "110000110001111101010001101100011000100010010101110001001001010101101000212111222211222212122122111221111212222212121111211221222122111112122111111111111111111111", "positions_angstrom": [[1.928, 3.506, 12.197], [0.686, 1.28, 9.332], [7.84, 9.416, 5.736], [8.157, 5.403, 7.525], [1.144, 0.239, 5.983], [3.814, 4.537, 5.723], [6.65, 8.94, 10.454], [6.693, 0.931, 9.802], [5.002, 1.686, 6.258], [2.759, 5.348, 6.686], [5.724, 2.92, 5.512], [5.467, 9.656, 12.718], [4.33, 10.163, 9.76], [5.193, 10.612, 14.01], [7.396, 4.981, 11.449], [0.223, 6.106, 15.719], [7.448, 3.324, 9.034], [8.981, 5.382, 11.262], [1.737, 1.59, 8.105], [4.75, 1.569, 13.455], [8.158, 5.497, 5.898], [0.932, 2.723, 5.785], [3.029, 6.828, 6.104], [9.361, 5.088, 9.744], [0.16, 7.903, 11.62], [9.995, 9.21, 8.788], [9.895, 8.701, 10.266], [0.48, 3.035, 11.686], [6.322, 9.556, 6.302], [4.019, 7.942, 6.72], [8.679, 4.283, 8.576], [5.283, 5.779, 10.085], [9.225, 6.91, 11.582], [1.177, 5.092, 6.585], [6.14, 9.698, 7.92], [0.122, 8.522, 5.74], [2.279, 0.522, 13.12], [4.744, 5.787, 8.582], [5.435, 4.437, 5.967], [9.903, 0.354, 8.838], [5.893, 5.661, 11.622], [5.652, 0.36, 5.642], [0.051, 3.935, 6.363], [4.942, 4.743, 12.54], [9.838, 3.474, 7.757], [5.07, 2.888, 10.27], [8.956, 8.503, 7.776], [0.296, 9.406, 12.461], [1.039, 0.288, 12.147], [6.098, 2.401, 9.168], [4.578, 7.365, 8.157], [5.369, 8.294, 5.888], [9.338, 4.465, 5.409], [6.628, 8.719, 12.08], [8.583, 6.984, 5.498], [2.973, 9.179, 6.629], [0.351, 2.7, 10.088], [1.333, 9.26, 6.586], [5.412, 1.902, 7.804], [1.81, 8.922, 15.998], [9.041, 8.372, 6.154], [7.936, 9.261, 12.8], [1.845, 1.586, 6.485], [8.111, 6.601, 16.84], [5.596, 4.886, 7.529], [2.615, 5.566, 18.431], [5.874, 9.951, 9.483], [3.397, 1.702, 6.076], [1.549, 7.482, 10.82], [3.217, 5.222, 8.269], [0.969, 8.95, 8.143], [6.674, 5.241, 5.268], [6.211, 7.473, 23.053], [8.571, 1.333, 16.27], [10.167, 5.735, 23.427], [9.959, 8.096, 18.152], [10.545, 7.917, 16.309], [2.728, 5.699, 14.619], [2.109, 9.231, 23.474], [4.914, 9.222, 23.423], [2.428, 3.976, 21.65], [10.208, 3.987, 21.464], [4.477, 8.273, 17.53], [2.713, 2.095, 19.774], [2.11, 5.725, 23.468], [7.684, 0.477, 21.662], [6.21, 0.474, 23.05], [7.356, 9.227, 23.48], [0.911, 1.139, 19.839], [10.214, 0.478, 21.467], [4.068, 9.77, 14.848], [10.16, 2.238, 23.418], [2.434, 0.476, 21.659], [1.233, 4.897, 18.932], [4.964, 7.468, 21.465], [7.686, 7.481, 21.669], [6.66, 1.857, 16.523], [3.654, 9.021, 19.841], [0.917, 2.259, 17.939], [4.957, 3.973, 21.457], [2.104, 2.23, 23.469], [0.021, 3.647, 14.839], [2.337, 0.396, 15.238], [5.193, 2.013, 17.813], [0.898, 5.392, 14.058], [10.216, 7.492, 21.474], [9.62, 2.185, 19.86], [7.68, 3.982, 21.657], [3.548, 5.725, 21.94], [7.351, 2.227, 23.468], [8.798, 5.731, 21.953], [0.96, 3.979, 23.047], [2.586, 9.051, 18.198], [4.963, 0.469, 21.462], [8.046, 2.058, 13.49], [4.913, 5.718, 23.419], [5.182, 7.617, 19.345], [8.899, 3.653, 17.49], [8.264, 7.232, 18.695], [9.991, 4.06, 19.298], [4.909, 2.226, 23.416], [2.318, 6.924, 17.527], [0.325, 0.671, 15.305], [0.966, 7.481, 23.057], [0.96, 0.48, 23.052], [3.342, 4.403, 17.458], [3.549, 9.226, 21.946], [7.356, 5.724, 23.478], [8.794, 2.231, 21.944], [7.562, 3.474, 17.664], [10.166, 9.239, 23.438], [3.544, 2.227, 21.939], [6.458, 0.356, 15.032], [1.028, 9.951, 19.029], [6.335, 6.044, 18.615], [10.276, 2.346, 16.29], [0.575, 6.989, 12.998], [6.206, 3.975, 23.045], [3.23, 2.264, 17.866], [8.802, 9.231, 21.958], [2.434, 7.478, 21.662], [6.69, 5.216, 16.905], [2.954, 0.341, 17.291], [8.897, 5.643, 19.775], [6.16, 7.15, 12.24], [7.528, 1.463, 11.664], [4.052, 4.252, 15.375], [8.315, 6.844, 14.264], [10.524, 1.601, 12.353], [5.206, 5.97, 15.784], [6.119, 3.523, 15.705], [6.941, 8.543, 19.321], [8.054, 4.215, 13.997], [2.847, 2.344, 15.702], [1.466, 0.451, 10.537], [9.937, 4.264, 12.054], [3.619, 5.984, 19.634], [2.964, 8.762, 10.315], [9.115, 8.68, 15.184], [3.7, 7.574, 15.702], [8.753, 0.081, 14.404], [4.007, 2.889, 12.072]]}, "run_times": ["melt and quench of 2 cells with the learned potential PET-MAD, 64 runs (162 atoms): 2,402 to 5,779 s each on 4 vCPUs (AMD EPYC, Intel Xeon).", "r²SCAN relaxation, 122 runs (162 atoms): 155 to 1,559 s each on 16 vCPUs (AMD EPYC, Intel Xeon).", "HSE06 single point, 3 runs (162 atoms): 502 to 911 s each on 16 vCPUs (AMD EPYC, Intel Xeon)."]}